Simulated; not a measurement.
{"material": "amorphous Si₂₉Se₄₀Te₃₁", "nominal_atomic_percent": {"Se": 40.0, "Si": 29.0, "Te": 31.0}, "how_its_cells_were_made": "A learned potential (a NEP) cooled 6 melts of about 100 atoms (starting temperature 1200 K) at 0.7 K/ps, under 0.3 GPa, and another, PET-MAD, annealed them. VASP, in r²SCAN+rVV10 without spin, then relaxed each glass's atoms and volume at 0 K. The melts were cooled under a load, which was chosen to bring six trial glasses near their measured densities. So fast a quench leaves more disorder than a real glass has, and the composition may really crystallise or unmix.", "cell": "Number 5 of 6. One cell's values scatter about the glass's.", "atoms_in_the_cell": {"Se": 40, "Si": 29, "Te": 31}, "structure": {"method": "A learned potential's quench, last relaxed in r²SCAN+rVV10 by our DFT code.", "cubic_cell_side_angstrom": 15.175, "positions_angstrom": {"Se": [[13.84, 4.41, 1.51], [11.52, 7.62, 6.35], [1.06, 2.06, 13.09], [5.98, 9.95, 5.17], [4.12, 0.41, 12.7], [4.02, 4.28, 11.95], [9.87, 1.45, 4.81], [13.52, 10.22, 5.03], [7.86, 6.86, 6.26], [15.12, 7.79, 7.72], [12.41, 6.73, 9.68], [10.49, 3.78, 7.49], [6.62, 5.08, 9.28], [11.78, 7.57, 2.7], [2.5, 5.69, 3.06], [3.57, 3.35, 0.35], [9.36, 10.73, 3.5], [10.77, 13.38, 11.34], [11.07, 1.39, 1.09], [1.39, 14.58, 7.57], [13.31, 1.15, 6.18], [0.48, 4.86, 10.29], [8.22, 3.19, 14.38], [7.82, 14.52, 12.96], [14.72, 6.71, 4.37], [0.88, 5.36, 13.78], [5.64, 8.69, 8.72], [6.21, 5.0, 2.57], [2.69, 1.98, 9.64], [11.09, 1.44, 12.74], [9.2, 8.01, 9.66], [4.04, 13.12, 5.27], [9.84, 4.61, 11.02], [12.49, 2.06, 9.79], [11.38, 4.65, 14.32], [3.0, 7.44, 11.34], [2.06, 10.97, 7.17], [14.18, 4.37, 7.09], [8.78, 10.34, 7.23], [9.79, 4.26, 2.64]], "Si": [[5.35, 3.52, 4.1], [3.06, 13.01, 7.34], [4.17, 5.2, 1.58], [3.0, 2.23, 11.89], [10.07, 3.39, 0.56], [9.51, 13.01, 3.38], [7.94, 11.13, 5.27], [8.63, 9.04, 11.64], [10.01, 3.46, 12.96], [11.11, 2.44, 3.13], [2.37, 14.89, 9.6], [6.23, 5.46, 7.06], [12.91, 8.07, 4.62], [7.04, 7.24, 9.88], [12.9, 8.31, 8.05], [3.36, 4.53, 4.83], [9.01, 12.59, 12.6], [9.56, 0.12, 11.7], [0.96, 6.53, 11.78], [10.36, 2.89, 9.59], [1.9, 15.1, 13.18], [2.29, 11.65, 4.97], [3.14, 4.95, 13.97], [7.04, 8.9, 6.91], [11.43, 15.12, 5.55], [15.05, 10.68, 3.38], [14.35, 5.91, 8.79], [12.58, 2.85, 7.66], [13.8, 6.55, 2.29]], "Te": [[4.51, 13.55, 9.31], [0.47, 13.06, 3.95], [3.86, 6.21, 6.65], [12.44, 10.5, 9.29], [4.21, 6.97, 15.0], [14.6, 8.5, 11.73], [10.71, 9.37, 12.96], [13.28, 12.77, 8.03], [1.89, 11.51, 14.7], [1.99, 2.64, 5.73], [6.78, 3.21, 6.12], [5.0, 1.17, 3.22], [7.43, 11.22, 11.23], [4.37, 11.69, 13.37], [6.05, 12.68, 1.85], [2.17, 9.6, 3.53], [14.01, 10.39, 1.1], [1.48, 14.2, 0.29], [10.7, 13.75, 7.52], [13.53, 3.02, 3.7], [11.95, 13.7, 3.51], [0.86, 13.8, 11.29], [15.08, 7.91, 0.54], [8.48, 1.22, 9.73], [8.49, 13.92, 1.23], [9.77, 11.41, 14.71], [2.23, 1.38, 3.33], [1.95, 9.69, 12.26], [5.86, 10.56, 0.21], [7.86, 13.66, 5.19], [6.82, 7.41, 12.35]]}}, "density": {"method": "The volume that VASP's r²SCAN+rVV10 gave after the learned potential's quench.", "known_error": "It was about 4% under the measured density in 32 chalcogenide glasses and films.", "g_per_cm3": 3.77}, "thermal_conductivity": {"method": "Calculated by the harmonic theory of Allen and Feldman, in r²SCAN+rVV10 without spin, by our plane-wave PAW DFT code. That relaxed the cell's atoms again at its volume, to 0.003 eV/Å, and found its force constants by perturbation theory, at 300 eV and Γ. They were interpolated to 4×4×4 wavevectors, with the long-ranged forces of the Born charges. A mode's diffusivity sums its couplings to the others by the heat flux, and we gave that sum's delta function a Gaussian's standard deviation of 0.41 meV, which is four spacings of the lower half of the modes. The modes have Bose–Einstein statistics, and the structure is frozen at every temperature. Anharmonicity, the long free paths of sound waves, any electrons' heat and a film's interfaces are left out.", "known_error": "It usually reads low, and it failed its check on changes. For about 35 chalcogenide glasses and films at room temperature, it gave a median of about 0.75 of the measured value, and 0.6 to 1.15 for eight in ten. Most bulk selenides read about 0.7, as did Ge₂Sb₂Te₅, the best-measured film, while one laboratory's films and two Te-rich glasses mostly read high. It followed the changes among bulk Ge–Ga–Se glasses, but among like tellurides it did worse than assuming none. Other temperatures are unchecked, and many such glasses soften or crystallise below 600 K.", "at_300_k_w_per_m_k": 0.117, "along_x_y_and_z_at_300_k_w_per_m_k": [0.0664, 0.129, 0.154], "by_temperature_w_per_m_k": {"100 K": 0.0982, "150 K": 0.106, "200 K": 0.111, "250 K": 0.115, "300 K": 0.117, "400 K": 0.119, "500 K": 0.12, "600 K": 0.121}}, "dielectric_response": {"method": "Perturbation theory in r²SCAN+rVV10 by our DFT code, on one shifted k-point, with the ions' part from the harmonic modes at Γ. One soft mode can dominate that part in a cell.", "known_error": "These weren't checked against measurements, and defect levels in a quenched cell's gap can inflate them. In 99 chalcogenide cells the electronic constant was a median 6% above that of a method in VASP, and the static one 9%.", "electronic_dielectric_constant": 5.62, "static_dielectric_constant": 7.48, "mean_born_charges_e": {"Se": -1.24, "Si": 2.07, "Te": -0.34}}, "run_times": ["r²SCAN+rVV10 relaxation, perturbation theory with a field and Allen–Feldman sums in our DFT code (100 atoms): 1,159 s on 16 vCPUs (AMD EPYC)."]}